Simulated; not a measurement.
{"formula": "BaAu2O4", "space_group": "I4_1/a", "property": "point defect", "of": {"defect": "Cl on O's site"}, "method": {"name": "r²SCAN supercell at one k-point, searched from several starting structures in PBEsol, relaxed in VASP, given its energies by single points in our DFT code, corrected for its size, and set against HSE06's band edges", "program": "VASP 6.6.1 for the supercells' structures, with our DFT code for their energies, our DFT code for the band edges and the permittivity, and pydefect 0.10.1 for the correction", "known_error": "Twenty donors' levels were 0.15 eV from measured ones on average, but the seven deeper than 0.1 eV were 0.4 off and the worst 1.4; formation energies were 0.5 eV off for Schottky and Frenkel pairs, nearly all in halides, and a like calculation of neutral oxygen vacancies was 0.8 eV off. All those tests but the oxygen vacancies' had VASP's energies for the supercells, and not our DFT code's. The cells weren't relaxed again in our DFT code, which would usually change the energies only slightly. A capture's relaxation and emission peak are more sensitive to that."}, "notes": ["Charges from +1 to −1 were calculated, in a supercell of 70 atoms whose images lie 10.3 Å apart. There, at one mean-value k-point, away from Γ, VASP relaxed twelve defect structures with PBEsol, and then, with r²SCAN, the best at each charge that the defect held. A relaxation stops, often at its first step in the second functional, once it is predicted to gain under 4 meV more in the first or 8 meV in the second, and that gain is counted. One that runs out of steps may have up to 50 meV left. The size correction (after Kumagai and Oba) uses a static permittivity of 9.5 to 11.4 by axis.", "Each charge's spin was chosen at a k-point that splits degenerate levels, and in PBEsol unless another came close there, so a higher one may be the true one. Only the nearest neighbours are listed, so longer bonds may be left out. HSE06 often makes so wide a gap too narrow, by a few tenths of an eV or, in the widest, by over 2 eV, so levels may lie further from one edge or both than is given, and one just inside the true gap may be missed. The edges' error also passes into the formation energies of charged states, and of those with a shallow or localised carrier.", "The remaining notes are on the crystal's structure and ground state.", "In our tests on compounds of Rh, Ir, Pd, Pt or Au with oxygen or a halogen, the gap in r²SCAN was typically 30 to 50% narrower than HSE06's, which may itself be too wide."], "caution": "Some of these results are doubtful; see the notes after them.", "structure": {"origin_choice": 2, "cell": {"a": 6.472, "c": 10.27}, "sites": [["Ba", "4a", 0, 0.25, 0.125], ["Au", "8d", 0, 0, 0.5], ["O", "16f", 0.1491, 0.0153, 0.3291]], "relaxed_in": "r²SCAN", "starting_structure": "a measured one from the Crystallography Open Database"}, "values": {"host_band_gap_eV": 3.1, "stable_charges": [1, 0], "further_charges_may_be_stable": true, "transition_levels": [{"charges": "+1/0", "above_valence_band_eV": 2.19, "below_conduction_band_eV": 0.91}], "formation_energy_with_fermi_level_at_valence_band_top_eV": {"+1": 1.18, "0": 3.37}, "formation_energy_with_fermi_level_in_mid_gap_eV": 2.73, "growth_for_these_energies": {"chemical_potentials_from_elements_at_0_K_eV": {"Cl": -2.1, "O": -0.89}, "in_equilibrium_with": ["elemental Au", "solid Ba₂AuO₃ (structure by analogy)", "solid Ba₂AuO₂Cl (structure by analogy)"]}, "unpaired_electrons": {"+1": 0, "0": 1}, "capture_of_a_carrier": {"charge_before": 0, "captures": "hole", "zero_phonon_line_eV": 2.19, "relaxation_energy_eV": 0.38, "mean_phonon_energy_meV": 52, "huang_rhys_factor": null, "classical_barrier_to_nonradiative_capture_eV": null, "emission_peak_if_radiative_eV": 1.8, "emission_width_at_300_K_eV": 0.38}}, "ground_state": {"method": "r²SCAN", "program": "our DFT code", "energy_above_hull_meV_per_atom": 0, "magnetic_order": "none"}, "notes_on_the_results": {"notes": ["Aligned by the mean electrostatic potential, HSE06's valence-band top lies 0.89 eV below r²SCAN's, and its conduction-band bottom 0.41 eV above r²SCAN's, whose gap is 1.79 eV with the supercell's settings. These values leave out spin–orbit coupling, which narrows the ground state's gap by 0.09 eV. Unless it is said below, a deep level stays put while those edges move, so its depth changes by that edge's shift.", "The formation energies and levels are from single points in our DFT code with r²SCAN, at the same k-point, on the structures that VASP relaxed: the perfect cell's and the defect's at charges of +1, 0 and −1. The elements' energies are our DFT code's too, as the chemical potentials are. The structures, the spins, the orbitals that decide which states count and the relaxation that follows a capture are VASP's. So are r²SCAN's own gap and band edges above.", "At a charge of +1, it has 2 Au at 2.26 Å and 2 Ba at 2.96 to 3.03 Å, where O had 2 Au at 2.01 Å and 2 Ba at 2.77 Å. At a charge of 0, with one unpaired electron and 54% of the atoms' spin on two Au and one O, it has 2 Au at 2.26 to 2.29 Å and 2 Ba at 2.95 to 3.03 Å, where O had 2 Au at 2.01 Å and 2 Ba at 2.77 Å. At a charge of −1, with two unpaired electrons and 43% of the atoms' spin on two Au, it has 2 Au at 2.31 to 2.41 Å and 2 Ba at 2.86 to 2.96 Å, where O had 2 Au at 2.01 Å and 2 Ba at 2.77 Å.", "By these energies the crystal can't form from O₂ at 1000 K and 1 bar (−1.10 eV for O), so the growth that needs the least of that gas is taken, whether or not it is the best.", "At a charge of 0 the defect can capture a hole from the valence-band top, which frees 2.19 eV. The atoms then move, by 3.1 amu^½ Å in mass-weighted distance, and give 0.38 eV to phonons, so the emission peaks at 1.80 eV. Of that relaxation, 0.12 eV is the correction for the cell's size, mostly for the ions' polarisation beyond it. The motion and its forces are only those within the cell. By the forces that set off that motion, the phonons' mean energy is 52 meV. That makes the band 0.33 eV wide at half its height in the cold, and 0.38 eV at 300 K. The classical barrier to capture and the Huang–Rhys factor are too sensitive to the small forces that were left on the initial structure to be given. Any error in HSE06's gap passes into these energies. Stiff modes rule the phonons' mean energy, so a Huang–Rhys factor made from it would be a lower bound. In our tests in GaN, this method's emission peaks were 0.15 to 0.9 eV too low.", "The spin isn't settled, since with no unpaired electrons the charge of −1 lies only about 0.12 eV higher than with two.", "At a charge of −1, but for the move of the conduction-band bottom to HSE06's, electrons are bound hardly more deeply than in the perfect crystal, if at all, and may lie on the host. So that charge isn't counted. Whether a charge more negative than 0 is stable isn't known, since that turns on an energy that this method can't give.", "These numbers aren't settled, and are only for information. With the Fermi level at the valence-band top, the formation energy came out at 5.97 eV at a charge of −1. Counted from the valence-band top, the runs put the level (0/−1) at 2.60 eV.", "The supercell's shape and volume were held, and the strain around this Cl reaches its images, so the formation energies may be too high or too low."]}, "run_times": {"this_property": ["Our DFT code, r²SCAN single point, 5 runs: from 10 s (14 atoms, 4×4×4 k-mesh) to 3.2 min (70 atoms, 1 k-point, spin-polarised) on 4 vCPUs, summing to 8.7 min.", "Our DFT code, HSE06 single point with band energies (14 atoms, 4×4×4 k-mesh, bands at 2 k-points): 59 s on 16 vCPUs (AMD EPYC).", "Our DFT code, r²SCAN single point with band energies (14 atoms, 5×5×5 k-mesh, bands at 4 k-points): 13 s on 4 vCPUs (AMD EPYC).", "Our DFT code, r²SCAN DFPT Γ-point phonons, permittivity and Born charges with their ground state (14 atoms, 75 k-points, further k-points of its own for the field's response): 1.7 min on 4 vCPUs (Intel Xeon Platinum 8375C).", "pydefect, finite-size charge corrections, 14 runs: 2 to 3 s each on 4 vCPUs (AMD EPYC), summing to 33 s.", "Its runs, timed or not, include those on the perfect crystal, and any on an element, but not those behind its hull of competing phases."]}}